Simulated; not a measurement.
{"formula": "AlF3", "space_group": "R-3c", "property": "dielectric response", "method": {"name": "r²SCAN perturbation theory, at 0 K", "program": "dft", "known_error": "In our tests against measurements, in r²SCAN, electronic permittivities of main-group and closed-shell compounds were typically 4% too high (65 crystals), and static ones under 20 were 4% off (85, mostly measured at room temperature)."}, "notes": ["The indices and the reflectance, at normal incidence, hold well below the gap and above the vibrations, and the polarisability is by Clausius and Mossotti's relation. A single permittivity is a mean over directions, and the single index and the reflectance follow from the mean electronic permittivity. The principal indices are listed lowest first, and the birefringence is their spread.", "Tensors have x along a and y in the plane of a and b, and a Born tensor is that of the atom at its site's listed position, with a row for each direction of the field.", "The listed frequencies are harmonic, at Γ and transverse, with each degenerate set given once. Stability away from Γ wasn't calculated.", "The remaining notes are on the crystal's structure and ground state.", "The gap of a halide in r²SCAN is typically 25 to 35% too narrow, by our tests."], "values": {"static_permittivity": 4.76, "electronic_permittivity": 1.93, "ionic_permittivity": 2.83, "refractive_index": 1.39, "principal_refractive_indices": [1.388, 1.388, 1.39], "birefringence": 0.001, "reflectance_below_the_gap": 0.026, "electronic_polarisability_Å3_per_formula_unit": 2.42, "static_permittivity_tensor": [[4.68, 0, 0], [0, 4.68, 0], [0, 0, 4.92]], "electronic_permittivity_tensor": [[1.93, 0, 0], [0, 1.93, 0], [0, 0, 1.93]], "born_charges_e": [{"site": "Al", "mean": 2.97, "tensor": [[2.95, -0.12, 0], [0.12, 2.95, 0], [0, 0, 2.99]]}, {"site": "F", "mean": -0.99, "tensor": [[-0.73, 0, 0], [0, -1.24, -0.4], [0, -0.4, -1.0]]}], "infrared_active_frequencies_cm-1": [242, 335, 347, 545, 645, 651], "permittivity_that_each_adds": [0.03, 0.72, 1.22, 0.11, 0.28, 0.47], "other_optical_frequencies_cm-1": [120, 188, 272, 368, 382, 480, 554, 700], "highest_polar_longitudinal_frequency_cm-1": 805}, "measured": ["The measured refractive index is 1.377, for light of 589 nm polarised along c (quoted by Jacobsen et al., Mineralogical Magazine, 2014).", "The measured refractive index is 1.377, for light of 589 nm polarised in the basal plane (quoted by Jacobsen et al., Mineralogical Magazine, 2014).", "An index that is measured with visible or near-infrared light lies above its long-wavelength limit, and the more so the nearer the light is to the gap.", "Measured: refractive index 1.38 (average index).", "Measured: refractive index 1.385.", "Measured: refractive index 1.376.", "Measured: static permittivity 6."], "structure": {"cell": {"a": 4.883, "c": 12.482}, "sites": [["Al", "6b", 0, 0, 0], ["F", "18e", 0.4134, 0, 0.25]], "relaxed_in": "r²SCAN", "starting_structure": "a measured one from the Crystallography Open Database"}, "ground_state": {"method": "r²SCAN", "program": "dft", "energy_above_hull_meV_per_atom": 0, "magnetic_order": "none"}, "notes_on_the_results": {"notes": ["Of the 2.83 that the ions add to the mean permittivity, 1.22 comes from the vibration at 347 cm⁻¹ (kinetic energy 51% F and 49% Al), 0.72 from that at 335 cm⁻¹ (57% F and 43% Al) and 0.47 from that at 651 cm⁻¹ (77% F and 23% Al). The polar vibrations' mean frequency, weighted by what each adds and taken over inverse squares, is 387 cm⁻¹.", "The lowest optical vibration's kinetic energy is 100% F, and the highest one's 100% F.", "The structure's symmetry forbids piezoelectricity."]}, "run_times": {"this_property": ["r²SCAN DFPT Γ-point phonons, permittivity and Born charges with their ground state (8 atoms, 5×5×5 k-mesh): 19 s on 16 vCPUs (AMD EPYC)."]}}